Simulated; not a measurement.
{"formula": "RbSc(SeO3)2", "space_group": "P6_3mc", "property": "the gap and the moments in HISS, a hybrid with two range separations", "method": {"name": "a middle-range hybrid, starting from the crystal as relaxed in r²SCAN", "program": "dft", "run_in": "HISS", "in_general": "HISS has exact exchange only at middle range (Lucero et al., 2012). Spin–orbit coupling and zero-point motion are left out. Allowing for those, in our tests it usually beat HSE06 in main-group semiconductors above 1.5 eV (tetrahedral ones mostly within 0.3), copper and silver halides, and wide-gap ionic crystals, though there it stays too narrow. Narrower gaps were too wide, and transition-metal oxides' by up to 3 eV. The DFT code gives the levels and the moments, and our own scripts find the band edges among them.", "caveats": ["The authors of HISS fitted its three parameters partly to the band gaps of a small set of solids, and this crystal may have been among them."]}, "notes": ["The DFT code calculated the crystal as relaxed in r²SCAN, with no atom moved, in HISS, which has exact exchange only at middle range, on PBE: at most 36%, where two electrons are 0.8 Å apart, and none where they meet or are far apart."], "values": {"band_gap_by_HISS_in_eV": 6.75, "excess_of_the_least_direct_gap_over_the_band_gap_by_HISS_in_eV": 0.03}, "structure": {"cell": {"a": 5.622, "c": 12.263}, "sites": [["Rb", "2b", "1/3", "2/3", 0], ["Sc", "2b", "1/3", "2/3", 0.3092], ["Se", "2a", 0, 0, 0.3441], ["Se", "2b", "1/3", "2/3", 0.6527], ["O", "6c", 0.1559, 0.8441, 0.4084], ["O", "6c", 0.4904, 0.5096, 0.7119]], "relaxed_in": "r²SCAN", "starting_structure": "a measured one from the Crystallography Open Database"}, "notes_on_the_results": {"notes": ["Band gap (HISS): 6.75 eV, indirect, from Γ to M. The least direct gap is 6.78 eV, at Γ. r²SCAN's own gap is 4.72 eV, from a point near k = (0.12, 0, 0) to Γ, and its least direct gap is 4.73 eV. Here k is in the reciprocal axes of the conventional cell."]}, "run_times": {"this_calculation": ["HISS single point with band energies (20 atoms, 32 k-points, bands at 3 k-points): 94 s on 16 vCPUs (AMD EPYC)."]}}